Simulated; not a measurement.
{"formula": "K5FeO4", "space_group": "Pbca", "property": "effective masses", "method": {"name": "r²SCAN+U without spin–orbit coupling or phonons, as the bare bands' conductivity masses, averaged over each edge's carriers at 300 K", "program": "The DFT code and BoltzTraP2 26.3.1"}, "notes": ["A carrier's mass is the harmonic mean over directions.", "The distance to the next band is the least at one k-point, among the states within 0.1 eV of the edge.", "The moments are held in their order, which a real crystal may have lost at 300 K. Another order, even of nearly the same energy, can halve or double a heavy mass.", "Values are capped at 50 mₑ. A heavier mass is only rough, and the interpolation's noise can make it far too light.", "These masses can depend strongly on the U, and with the same U two codes differed by a quarter in one of our tests. Real carriers in such a crystal may hop as small polarons, which are left out.", "Coordinates of k are in the reciprocal axes of the conventional cell.", "The remaining notes are on the crystal's structure and ground state.", "In our tests on oxides, the gap in r²SCAN with a U missed measured ones by 0.5 eV on average, and was about as often too wide as too narrow.", "r²SCAN+U can choose the wrong magnetic order, or give one to a crystal that really has none."], "caution": "Some of these results are doubtful; see the notes after them.", "values": {"electron_mass_mₑ": 0.54, "electron_masses_by_direction_mₑ": {"along a": 0.51, "along c": 0.55, "along b": 0.56}, "electron_density_of_states_mass_mₑ": 0.53, "effective_density_of_conduction_states_at_300_K_per_cm3": 9.8e+18, "conduction_bottom_at": "Γ", "distance_to_the_next_conduction_band_of_its_spin_eV": 0.15, "hole_mass_mₑ": 41, "hole_masses_by_direction_mₑ": {"along a": 20, "along b": "over 50", "along c": "over 50"}, "hole_density_of_states_mass_mₑ": 20, "effective_density_of_valence_states_at_300_K_per_cm3": 2.3e+21, "valence_top_at": "near k = (0.29, 0, 0)", "distance_to_the_next_valence_band_of_its_spin_eV": 0.0}, "structure": {"cell": {"a": 6.683, "b": 20.321, "c": 11.23}, "sites": [["K", "8c", 0.0758, 0.1332, 0.2033], ["K", "8c", 0.0764, 0.0016, 0.648], ["K", "8c", 0.0844, 0.0661, 0.9347], ["K", "8c", 0.1086, 0.6751, 0.8305], ["K", "8c", 0.1155, 0.7469, 0.0898], ["Fe", "8c", 0.1791, 0.1245, 0.4648], ["O", "8c", 0.1046, 0.6172, 0.0459], ["O", "8c", 0.2039, 0.5513, 0.3847], ["O", "8c", 0.239, 0.7038, 0.3848], ["O", "8c", 0.2464, 0.6275, 0.6294]], "relaxed_in": "r²SCAN+U (U = 2.5 eV on Fe)", "starting_structure": "a calculated one from the Materials Project"}, "ground_state": {"method": "r²SCAN+U", "program": "dft", "energy_above_hull_meV_per_atom": 0, "magnetic_order": "antiferromagnetic", "kind_of_order_is_decided_in_this_method": false}, "notes_on_the_results": {"notes": ["The valence band comes within 0.02 eV of its top at Γ too.", "Holes, whose edge lies at a point near k = (0.29, 0, 0): 19.9 mₑ along a, 59 along b and 150 along c, with a harmonic mean of 40.5. Their band comes within 0.02 eV of that edge at Γ, where the gap counts as direct. Their density-of-states mass, with all bands and valleys, is 20.2 mₑ. At the edge's own wavevector, the next band of its spin lies 0.03 eV lower. Among the states within 0.1 eV of the edge, that vertical distance falls to zero.", "The remaining notes are on the crystal's structure and ground state.", "The magnetic order is undecided, since the lowest states are too close to rank with confidence."], "on_the_method": {"known_error": "We have no test on magnets or on bands as narrow as its holes', whose masses depend strongly on the functional and the U, and whose real carriers often hop as small polarons."}}, "run_times": {"this_property": ["r²SCAN+U single point with band energies, 9 runs (80 atoms, 30 k-points, spin-polarised): from 5.8 min (bands at 1 k-point) to 30 min (bands at 160 k-points) on 16 vCPUs, summing to 2.5 h.", "BoltzTraP2, band interpolation and Boltzmann transport (80 atoms, 28 bands, 245 irreducible k-points): 8 s on 4 vCPUs (AMD EPYC).", "Together these used 41 vCPU-hours."]}}